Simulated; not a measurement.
{"formula": "Ag2BiTe3", "space_group": "Cmcm", "property": "band gap", "method": {"name": "HSE06, without phonons or spin–orbit coupling", "program": "our DFT code", "known_error": "In our tests HSE06 closed several narrow gaps, of up to 0.3 eV, and an optical one of 0.75 eV. A zero can also be false where the real crystal has a lower symmetry."}, "notes": ["The calculation keeps the crystal's symmetry, so it could miss a gap that needs orbitals or charges to order, or atoms to pair."], "caution": "The crystal's structure or ground state is in some doubt; see the notes after the results.", "values": {"band_gap_eV": 0.0, "band_gap_with_spin_orbit_eV": null}, "structure": {"cell": {"a": 6.02, "b": 18.041, "c": 6.087}, "sites": [["Ag", "4c", 0, 0.0782, 0.25], ["Ag", "4c", 0, 0.7533, 0.25], ["Bi", "4c", 0, 0.4102, 0.25], ["Te", "4c", 0, 0.243, 0.25], ["Te", "4c", 0, 0.5904, 0.25], ["Te", "4c", 0, 0.9164, 0.25]], "relaxed_in": "r²SCAN+rVV10", "starting_structure": "a calculated one from the Alexandria database"}, "ground_state": {"method": "r²SCAN+rVV10", "program": "our DFT code", "energy_above_hull_meV_per_atom": 81, "band_gap_eV": 0.0, "band_gap_with_spin_orbit_eV": 0.0, "magnetic_order": "none"}, "repeats": [{"of": "relaxation and ground state", "report": ["Where the record gives no value, any figure that this repeat has for it isn't a value either.", "VASP relaxed Ag₂BiTe₃ again in r²SCAN+rVV10, from our DFT code's structure but with its own starting spins, with VASP's own PAW files and energies of the elements. Our DFT code's values are in brackets.", "It has space group Cmcm, with a = 6.057 Å (6.020 Å), b = 18.054 Å (18.041 Å), c = 6.071 Å (6.087 Å), and no atom shifted by more than 0.017 Å within the cell.", "Formation energy: −0.068 eV per atom (−0.071).", "Volume: 27.66 Å³ per atom (27.55).", "Gap in HSE06: 0.00 eV (0.00).", "Gap in r²SCAN+rVV10: 0.00 eV (0.00)."], "run_times": {"this_calculation": ["The learned potential PET-OMat, finite-difference Hessian to precondition DFT's relaxation, 2 runs (12 atoms): 7 to 9 s each on 4 vCPUs.", "Our DFT code, HSE06 single point with band energies (12 atoms, 6 k-points, bands at 3 k-points): 27 s on 16 vCPUs (Intel Xeon)."]}}], "notes_on_the_results": {"notes": ["HSE06 with spin–orbit coupling wasn't run, since so plain a metal would have no gap with it either.", "The remaining notes are on the crystal's structure and ground state.", "The crystal's relaxation began in space group Cc with 12 atoms in the primitive cell, and ended within 0.03 Å of the higher symmetry of space group Cmcm.", "Started from a learned potential's guess instead, DFT relaxes the crystal into another form, with space group C2/c and 27.29 Å³ per atom, which is 32 meV per atom lower, and which the energy above the hull doesn't count."]}, "run_times": {"this_property": ["Our DFT code, HSE06 single point with band energies (12 atoms, 60 k-points, bands at 9 k-points): 66 s on 32 vCPUs (Intel Xeon).", "Our DFT code, HSE06 single point (12 atoms, 60 k-points): 43 s on 32 vCPUs (Intel Xeon).", "Together these used 58 vCPU-minutes."]}}